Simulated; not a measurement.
{"formula": "CaLaSn6", "space_group": "P4/mmm", "property": "electric field gradients and quadrupole couplings", "method": {"name": "r²SCAN", "program": "dft", "known_error": "In our tests on 74 crystals, 83 quadrupole couplings of various elements lay typically 10% from the measured ones, and within 25% four times in five, though small ones can be far off."}, "notes": ["The gradients are for atoms at rest. Vzz is the tensor's principal value of largest size. A coupling is the size of eQVzz/h, for the isotope's tabulated quadrupole moment Q (Stone, IAEA, INDC(NDS)-0833, 2021). A site's number counts its element's sites in the structure's order.", "Spin–orbit coupling is left out, which can move the gradients at and beside Sn. In our tests it moved some heavy elements' by next to nothing, and Bi's in Bi₂Se₃ by over half.", "The remaining notes are on the crystal's structure and ground state.", "r²SCAN puts grey tin, the reference for Sn, about 0.1 eV per atom too far below white tin, the metal (against the real difference in Mehl et al., arXiv:2010.07168). So a metal's formation energy can be about 0.1 eV too high for each Sn atom, as our fit to measured intermetallics also finds, with a wide scatter. That changes its energy above the hull only where elemental Sn is a competing phase."], "caution": "Some of these results are doubtful; see the notes after them.", "values": {"sites": {"Ca": {"Vzz_1e21_V_per_m2": -0.02}, "La": {"Vzz_1e21_V_per_m2": 0.75, "asymmetry": 0.0, "Vzz_axis": "along c", "isotope": "139La", "quadrupole_coupling_size_MHz": 3.73, "highest_NQR_line_MHz": 0.799}, "Sn1": {"Vzz_1e21_V_per_m2": 11.3, "asymmetry": 0.0}, "Sn2": {"Vzz_1e21_V_per_m2": 20.0, "asymmetry": 0.0}, "Sn3": {"Vzz_1e21_V_per_m2": 15.4, "asymmetry": 0.03}}}, "structure": {"cell": {"a": 4.76, "c": 9.58}, "sites": [["Ca", "1a", 0, 0, 0], ["La", "1b", 0, 0, 0.5], ["Sn", "1c", 0.5, 0.5, 0], ["Sn", "1d", 0.5, 0.5, 0.5], ["Sn", "4i", 0, 0.5, 0.2446]], "relaxed_in": "r²SCAN", "starting_structure": "a calculated one from the Alexandria database"}, "ground_state": {"method": "r²SCAN", "program": "dft", "energy_above_hull_meV_per_atom": 28, "magnetic_order": "none"}, "notes_on_the_results": {"notes": ["At La, a coarser mesh of k-points changes the gradient by 20%.", "At Ca, Sn1, Sn2 and Sn3, a coarser mesh of k-points may change the gradient by up to a quarter, or by 0.04 × 10²¹ V/m² where it is small.", "At Ca the asymmetry comes out as 0.00, and 43Ca's coupling and highest NQR line as 0.019 and 0.004 MHz. Only Vzz is given as a value, and it shows only that the gradient is near zero, since in a metal so small a one may be mostly the k-mesh's noise."]}, "run_times": {"this_property": ["r²SCAN single point with electric field gradients (8 atoms, 1,728 k-points): 11 s on 16 vCPUs (AMD EPYC).", "r²SCAN single point with electric field gradients (8 atoms, 968 k-points): 18 s on 4 vCPUs (AMD EPYC).", "Together these used 4.1 vCPU-minutes."]}}